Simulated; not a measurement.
{"formula": "La12Co6Sn", "space_group": "Im-3", "property": "magnetic ordering temperature, exchange couplings and magnons", "method": {"name": "r²SCAN linear response, with a classical Monte Carlo", "program": "The DFT code and UppASD 6.0.2"}, "notes": ["The spins are turned slightly, with all the electrons free to relax, and the energy is mapped on E = −Σ J e·e over pairs of unit vectors, so a positive J favours parallel spins.", "The model leaves out anisotropy, which can hold a collinear order against a small gain.", "The Curie–Weiss temperature is much rougher than an ordering temperature, and can have the wrong sign where couplings compete.", "A coupling's neighbours are the number of such pairs that an atom of its first site has, on average.", "The values leave out spin–orbit coupling.", "The remaining notes are on the crystal's structure and ground state.", "r²SCAN puts the magnetic metals Cr, Fe and Co too low in energy beside many of their compounds, so one that has been made can seem unstable, most of all where that element is among its competing phases.", "r²SCAN can give a metal moments that are too large, or that the real one lacks, and can choose the wrong order."], "caution": "Some of these results are doubtful; see the notes after them.", "structure": {"cell": {"a": 10.196}, "sites": [["La", "24g", 0, 0.1913, 0.3103], ["Co", "12e", 0.1111, 0, 0.5], ["Sn", "2a", 0, 0, 0]], "relaxed_in": "r²SCAN", "starting_structure": "a calculated one from the Alexandria database"}, "values": {"curie_temperature_K": null, "mean_field_temperature_K": null, "curie_weiss_temperature_K": 148, "model_keeps_the_order": false, "magnon_bandwidth_meV": null, "mean_spins_by_hirshfeld_partitioning_μB": {"Co": 0.79}, "chief_couplings": [{"pair": "Co–Co", "distance_Å": 2.27, "neighbours": 1, "spins": "parallel", "J_meV": 69.5}, {"pair": "Co–Co", "distance_Å": 4.12, "neighbours": 4, "spins": "67% opposed", "J_meV": -3.2}, {"pair": "Co–Co", "distance_Å": 6.33, "neighbours": 4, "spins": "67% opposed", "J_meV": 2.6}, {"pair": "Co–Co", "distance_Å": 6.56, "neighbours": 8, "spins": "67% opposed", "J_meV": -2.3}, {"pair": "Co–Co", "distance_Å": 8.13, "neighbours": 8, "spins": "67% opposed", "J_meV": -0.7}]}, "ground_state": {"method": "r²SCAN", "program": "dft", "energy_above_hull_meV_per_atom": 59, "magnetic_order": "ferrimagnetic", "kind_of_order_is_decided_in_this_method": false}, "notes_on_the_results": {"notes": ["In this calculation it is a metal. The moment on La (0.18 μB) counts as induced, and not as a spin. Induced moments are by Hirshfeld's partitioning. The spins of Co are given the atoms' own moments, by Hirshfeld's partitioning, since the DFT code's figure for the moment that turns with each is much smaller, or of the other sign. The magnons depend on that choice, and are rough.", "All of one atom's couplings add up to: Co +76.9 meV. In such a sum each counts as positive where it favours this order. The model fades them out between 12 and 24 Å, and each sum is of the faded ones, though the chief couplings are given whole. Pairs that the crystal's symmetry relates have different couplings in this order, which no Heisenberg model on a rigid lattice would give. The couplings are therefore averaged, and then add up to: Co +74.4 meV. In the model, parallel spins lie 18 meV per spin above this order, with the structure held.", "Cooled in UppASD, the model ends in a spiral or canted state, 3.2 meV per spin below this order. That gain is 8.0% of the cooled state's energy. In that state the Co–Co pairs at 6.56 Å that are opposed in this order have a mean cosine of 0.00, and the Co–Co pairs at 10.20 Å that are parallel in this order have a mean cosine of −1.00. That is for the averaged couplings. With those that were calculated, a small turn lowers this order's energy markedly, so a canted state or another order may lie lower.", "In a classical Monte Carlo (UppASD) the cooled state orders at 40 K, against 313 K in mean field. Since that state isn't the collinear order that was calculated, neither of its temperatures is given as a value. Couplings from small turns may not hold so far from the calculated order, so they suggest only that turning some spins would lower it. Moments this small change their size as they turn, which the model leaves out, so the temperatures may be wrong by a factor of two or more. In a ferrimagnet the Curie–Weiss temperature describes only the susceptibility far above the transition, and says little about the transition itself.", "The response is on a k-mesh of 216 points, with a smearing of 0.1 eV.", "A metal's distant couplings converge slowly. In our test on 142 metals of up to 16 atoms, by the force theorem, a k-mesh 1.5 times as fine, with the couplings faded out by 36 Å, changed the mean-field temperature by a median 1%. It changed those stiffnesses and magnon speeds that we would give as values by a median 3%, and one in ten by over 14%, and it reversed the order's stability against small turns in 9 of the metals.", "The remaining notes are on the crystal's structure and ground state.", "The magnetic order is undecided, since the lowest states are too close to rank with confidence.", "A non-collinear magnetic order, of which none was calculated, is likely to be lower."]}, "run_times": {"this_property": ["r²SCAN single point (19 atoms, 3×3×3 k-mesh, spin-polarised, light settings): 27 s on 4 vCPUs (AMD EPYC).", "r²SCAN single point with exchange couplings (19 atoms, 6×6×6 k-mesh, spin-polarised): 26 min on 16 vCPUs (Intel Xeon).", "UppASD, classical Heisenberg Monte Carlo temperature scan with the model's ground state (6 spins and 1,959 couplings per cell, supercells of some thousands of spins): 4.3 min on 2 vCPUs (Intel Xeon).", "Together these used 7.2 vCPU-hours."]}}